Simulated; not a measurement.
{"formula": "BaSn(AsO4)2", "space_group": "C2/m", "property": "relaxed structure and formation energy", "method": {"name": "r²SCAN", "program": "dft", "known_error": "On oxides and halides in our tests, it missed measured formation enthalpies by 0.07 eV per atom and volumes by 1% on average. Its competing phases and elements may have used one too. Put on one zero, their energies agreed within 0.13 meV per atom in nine of ten, but about one magnetic run in fifty ended in another state."}, "notes": ["The values with spin–orbit coupling rest on a further run, with no atom moved. All the others leave it out.", "The hull is built from a list of measured and predicted phases of these elements, in the same method. Most of those were relaxed by a learned potential and then loosely by DFT, which in a few left the potential's cell as it was.", "A label such as O1 counts that element's sites, in the structure's order.", "Our list of phases has no other structure of this formula, so none was compared.", "The gap in r²SCAN is typically 20 to 30% too narrow, by our tests."], "caution": "Some of these results are doubtful; see the notes after them.", "structure": {"cell": {"a": 8.316, "b": 5.51, "c": 7.994, "beta": 94.67}, "sites": [["Ba", "2a", 0, 0, 0], ["Sn", "2c", 0, 0, 0.5], ["As", "4i", 0.3735, 0, 0.7067], ["O", "4i", 0.2425, 0, 0.5352], ["O", "4i", 0.3092, 0, 0.8977], ["O", "8j", 0.0078, 0.249, 0.3077]], "relaxed_in": "r²SCAN", "before_relaxation": {"source": "a calculated one, made by putting other elements into a structure from the Materials Project or the Crystallography Open Database and relaxing it with the learned potential PET-OMat", "space_group": "C2/m", "cell": {"a": 8.553, "b": 5.586, "c": 8.112, "beta": 93.51}, "sites": [["Ba", "2a", 0, 0, 0], ["Sn", "2c", 0, 0, 0.5], ["As", "4i", 0.3673, 0, 0.7066], ["O", "4i", 0.239, 0, 0.536], ["O", "4i", 0.3039, 0, 0.8997], ["O", "8j", 0.0138, 0.248, 0.3073]]}}, "values": {"formation_energy_eV_per_atom": -1.92, "energy_above_hull_meV_per_atom": 0, "cohesive_energy_eV_per_atom": 4.73, "band_gap_eV": 3.67, "gap_is_direct": false, "least_direct_gap_eV": 3.76, "density_g_per_cm3": 4.86, "volume_Å3_per_atom": 15.21, "magnetic_order": "none", "formation_energy_with_spin_orbit_eV_per_atom": -1.917, "band_gap_with_spin_orbit_eV": 3.67, "least_direct_gap_with_spin_orbit_eV": 3.76, "dimensions_of_bonding": 3, "is_polar": false, "nearest_neighbours_Å": {"As–O": 1.66, "Sn–O": 2.01, "Ba–O": 2.76}, "neighbours": {"Ba": "10 O (2 at 2.76, 4 at 2.81 and 4 at 3.25 Å)", "Sn": "6 O (2 at 2.01 and 4 at 2.07 Å) [SnO₆ octahedron, angles 83 to 97°]", "As": "4 O (1 at 1.66, 1 at 1.68 and 2 at 1.71 Å) [AsO₄ tetrahedron, angles 107 to 121°]", "O1": "1 As at 1.68 Å and 1 Sn at 2.01 Å (As–O–Sn 134°)", "O2": "1 As at 1.66 Å and 3 Ba (1 at 2.76 and 2 at 3.25 Å)", "O3": "1 As at 1.71 Å, 1 Sn at 2.07 Å (As–O–Sn 130°) and 1 Ba at 2.81 Å"}, "shortest_distances_of_other_pairs_Å": {"Ba–Sn": 4.0}, "lowest_mixture_of_other_formulas": [{"formula": "BaAs2O6", "space_group": "P6_3/mcm", "share_of_atoms": 0.75, "formation_energy_eV_per_atom": -1.915, "structure_is_by_analogy": true}, {"formula": "SnO2", "space_group": "P4_2/mnm", "share_of_atoms": 0.25, "formation_energy_eV_per_atom": -1.869, "structure_is_from": "the Materials Project"}], "energy_above_that_mixture_meV_per_atom": -16}, "notes_on_the_results": {"notes": ["A learned potential took the relaxation's first steps, and DFT finished it. Its relaxation looked for no distortion of lower symmetry, except any that an order of spins or orbitals brings. A separate calculation of its harmonic phonons, in the same method, gave an imaginary mode. That may mean that the crystal would distort at 0 K. These values are for the structure as given.", "Through its 10 O, Ba shares edges with 6 Ba, 2 Sn and 4 As, and corners with 2 As. Through its 6 O, Sn shares edges with 2 Ba, and corners with 6 As. Through its 4 O, As shares edges with 2 Ba, and corners with 1 Ba and 3 Sn.", "The formation energy is relative to bcc Ba, grey Sn, black As (not its usual form) and O₂ molecules.", "The relaxed crystal is itself among the listed phases, one from OQMD.", "No moments survive from a start with parallel spins.", "The band gap is indirect, from the zone-boundary point k = (1, 0, 0) to Γ. The least direct gap lies at Γ. Here k is in the reciprocal axes of the conventional cell."]}, "run_times": {"relaxation_and_ground_state": ["The learned potential PET-MAD, first guess at the structure, which DFT may not use (12 atoms): 16 s on 4 vCPUs (AMD EPYC).", "r²SCAN single point, 3 runs (12 atoms): from 6 s (36 k-points) to 47 s (240 k-points) on 4 vCPUs (AMD EPYC), summing to 70 s.", "r²SCAN relaxation (12 atoms, 48 k-points, 7 steps): 17 s on 4 vCPUs (AMD EPYC).", "r²SCAN single point with band energies (12 atoms, 48 k-points, bands at 102 k-points): 7 s on 16 vCPUs (AMD EPYC).", "r²SCAN single point with band energies (12 atoms, 48 k-points, bands at 10 k-points): 10 s on 4 vCPUs (AMD EPYC).", "r²SCAN+SOC single point with band energies (12 atoms, 36 k-points, bands at 11 k-points): 8 s on 16 vCPUs (AMD EPYC).", "Together these used 12 vCPU-minutes."]}}